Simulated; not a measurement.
{"formula": "K3Gd3P4S16", "space_group": "C2/c", "property": "Mössbauer parameters", "of": {"nucleus": "155Gd"}, "method": {"name": "r²SCAN+rVV10", "program": "dft", "known_error": "In our tests its isomer shifts missed 17 measured ones by 0.02 mm/s on average, of a range of 0.7."}, "notes": ["The parameters are for atoms at rest. Velocities are for the γ ray of 86.5 keV. The coupling is eQVzz, for the ground level's tabulated quadrupole moment Q of +1270 mb (Stone, IAEA, INDC(NDS)-0833, 2021). A site's number counts its element's sites in the structure's order.", "The isomer shift is against a source in SmPd₃, from the density at the nucleus by a straight line that is fitted to the measured shifts of 17 sites. Thirteen of those sites are in closely related silicides, and none is in an oxide. In our tests on three metals, Vzz was 0.4 to 1.6 times the measured one.", "Spin–orbit coupling is left out, which can move the gradients at and beside Gd. In our tests it moved some heavy elements' by next to nothing, and Bi's in Bi₂Se₃ by over half.", "The gradients are those of the magnetic state, whose order, uneven filling of the orbitals or slight distortion can give a site a gradient or an asymmetry that the structure's symmetry forbids.", "Where the asymmetry is near 1, the signs and Vzz's axis say little.", "The remaining notes are on the crystal's structure and ground state.", "The gap in r²SCAN+rVV10 is typically 20 to 30% too narrow, by our tests.", "r²SCAN+rVV10 can choose the wrong magnetic order, or give one to a crystal that really has none."], "caution": "The crystal's structure or ground state is in some doubt; see the notes after the results.", "structure": {"cell": {"a": 15.991, "b": 11.561, "c": 14.473, "beta": 90.6}, "sites": [["K", "4a", 0, 0, 0], ["K", "8f", 0.2091, 0.1789, 0.338], ["Gd", "4e", 0, 0.7504, 0.25], ["Gd", "8f", 0.1301, 0.3823, 0.0124], ["P", "8f", 0.0817, 0.3164, 0.5228], ["P", "8f", 0.185, 0.1463, 0.8605], ["S", "8f", 0.0068, 0.2626, 0.4161], ["S", "8f", 0.0194, 0.4362, 0.6045], ["S", "8f", 0.0915, 0.0484, 0.8056], ["S", "8f", 0.1113, 0.1826, 0.6071], ["S", "8f", 0.1584, 0.3169, 0.8272], ["S", "8f", 0.1853, 0.3956, 0.4729], ["S", "8f", 0.1863, 0.1329, 0.0015], ["S", "8f", 0.2012, 0.3985, 0.189]], "relaxed_in": "r²SCAN+rVV10", "starting_structure": "a calculated one from the Materials Project"}, "values": {"sites": {"Gd1": {"isomer_shift_mm_per_s": 0.61, "quadrupole_coupling_mm_per_s": -3.7, "Vzz_1e21_V_per_m2": -8.41, "asymmetry": 0.38, "Vzz_axis": "at 40° to its shortest bond (to S)"}, "Gd2": {"isomer_shift_mm_per_s": 0.59, "quadrupole_coupling_mm_per_s": 3.19, "Vzz_1e21_V_per_m2": 7.24, "asymmetry": 0.92, "Vzz_axis": "at 58° to its shortest bond (to S)"}}, "mean_isomer_shift_mm_per_s": 0.59}, "ground_state": {"method": "r²SCAN+rVV10", "program": "dft", "energy_above_hull_meV_per_atom": 0, "magnetic_order": "ferromagnetic", "kind_of_order_is_decided_in_this_method": false}, "notes_on_the_results": {"notes": ["No hyperfine field is given, since in our tests at Eu and Gd its contact part was 3 to 8 times the whole measured field.", "The remaining notes are on the crystal's structure and ground state.", "The magnetic order is undecided, since the lowest states are too close to rank with confidence."]}, "run_times": {"this_property": ["r²SCAN+rVV10 single point with electric field gradients, 2 runs (52 atoms, 32 k-points, spin-polarised): 4.5 to 9.8 min each on 16 vCPUs (AMD EPYC)."]}}